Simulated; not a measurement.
{"formula": "Cs4Rb3NaCl8", "space_group": "R-3m", "property": "orbital make-up of the electronic states", "method": {"name": "r²SCAN+rVV10, with Löwdin's projections of the states", "program": "our DFT code", "known_error": "In our tests on 61 crystals, our DFT code and VASP agreed within 0.05 eV on a centre and 1 point on a share nine times in ten, but another choice of orbitals often changes a share by 10 to 60% of itself, and typically moves a centre by 0.1 eV, or by 0.3 for an early metal's d and 0.7 for a metal's p."}, "notes": ["Our DFT code projects the states on free atoms' orbitals, made orthogonal by Löwdin's method, and our own script averages over energy, so counts and shares are approximate.", "A shell's centre is the mean energy of the middle 80% of its filled states, over all its element's atoms, and its marks are the means around their 10% and 90% points. Its count includes its share of the bonds, so a formally empty shell has one too.", "Energies are from the valence-band top, and states are counted down to −17 eV. A shell may have gaps between its marks, so its centre is a mean and needn't be a level. Weight in a distant band can pull a mark far out, and the centre too.", "The shares of the highest filled and the lowest empty state are means over any states that are degenerate with them. Those within 0.3 eV can differ, since a flatter band nearby can outweigh that state.", "The empty d shell of Cs isn't projected on, so the other atoms' shares take in part of that weight.", "These states are calculated without spin–orbit coupling, which would split Cs 5p and Rb 4p.", "The remaining notes are on the crystal's structure and ground state.", "The gap of a halide in r²SCAN+rVV10 is typically 25 to 35% too narrow, by our tests."], "caution": "Some of these results are doubtful; see the notes after them.", "structure": {"cell": {"a": 9.315, "c": 23.244}, "sites": [["Cs", "3a", 0, 0, 0], ["Cs", "9e", 0.5, 0, 0], ["Rb", "9d", 0.5, 0, 0.5], ["Na", "3b", 0, 0, 0.5], ["Cl", "6c", 0, 0, 0.2442], ["Cl", "18h", 0.1576, 0.8424, 0.5736]], "relaxed_in": "r²SCAN+rVV10", "starting_structure": "a calculated one from the Alexandria database"}, "values": {"filled_shells": {"Cs 5p": {"electrons_per_atom": 6.0, "centre_eV": -5.92, "lower_mark_eV": -6.4, "upper_mark_eV": -5.7}, "Rb 4p": {"electrons_per_atom": 6.0, "centre_eV": -8.11, "lower_mark_eV": -8.2, "upper_mark_eV": -8.0}, "Cl 3p": {"electrons_per_atom": 5.8, "centre_eV": -0.35, "lower_mark_eV": -0.7, "upper_mark_eV": -0.1}}, "shares_within_0.3_eV_of_the_valence_band_top_percent": {"Cl 3p": 96, "the rest": 4}, "shares_within_0.3_eV_of_the_conduction_band_bottom_percent": {"Cl 3p": 2, "the rest": 98}, "shares_of_the_highest_filled_state_percent": {"Cl 3p": 97, "the rest": 3}, "shares_of_the_lowest_empty_state_percent": {"the rest": 100}}, "ground_state": {"method": "r²SCAN+rVV10", "program": "our DFT code", "energy_above_hull_meV_per_atom": 53, "magnetic_order": "none"}, "notes_on_the_results": {"notes": ["The highest energy at which Cs 5p holds most of the states is −5.62 eV, and the next band begins 4.55 eV above that. The highest energy at which Rb 4p holds most of the states is −8.02 eV, and the next band begins 1.55 eV above that.", "The rest of the states lies in shells that aren't named, such as most elements' outer s, or in no orbital, as between the atoms. At the conduction-band bottom it is so large that the named shells are a poor description. Most metals' empty p shells aren't projected on, so their neighbours' counts and shares take in part of that weight."]}, "run_times": {"this_property": ["Our DFT code, r²SCAN+rVV10 single point with density of states (16 atoms, 4×4×4 k-mesh, 8×8×8 k-mesh for the density of states): 47 s on 16 vCPUs (Intel Xeon)."]}}